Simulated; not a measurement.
{"formula": "CsAsBrF3", "space_group": "P-1", "property": "effective masses", "method": {"name": "r²SCAN without spin–orbit coupling or phonons, as the bare bands' conductivity masses, averaged over each edge's carriers at 300 K", "program": "The DFT code and BoltzTraP2 26.3.1"}, "notes": ["A carrier's mass is the harmonic mean over directions.", "The distance to the next band is the least at one k-point, among the states within 0.1 eV of the edge.", "Coordinates of k are in the reciprocal axes of the conventional cell.", "The remaining notes are on the crystal's structure and ground state.", "The gap of a halide in r²SCAN is typically 25 to 35% too narrow, by our tests."], "caution": "Some of these results are doubtful; see the notes after them.", "values": {"electron_mass_mₑ": 4.8, "electron_masses_by_direction_mₑ": {"at 7° from [1−10]": 2.3, "at 26° from [110]": 7.7, "at 15° from the normal to the ab plane": 15}, "electron_density_of_states_mass_mₑ": 9.0, "effective_density_of_conduction_states_at_300_K_per_cm3": 6.7e+20, "conduction_bottom_at": "zone-boundary point k = (0.5, −0.5, 0.5)", "distance_to_the_next_conduction_band_eV": 0.01, "hole_mass_mₑ": 8.0, "hole_masses_by_direction_mₑ": {"at 2° from [1−10]": 3.7, "at 33° from [110]": 12, "at 11° from the normal to the ab plane": 41}, "hole_density_of_states_mass_mₑ": 11, "effective_density_of_valence_states_at_300_K_per_cm3": 9e+20, "valence_top_at": "near k = (−0.19, 0.28, 0.4)", "distance_to_the_next_valence_band_eV": 0.04}, "structure": {"cell": {"a": 4.91, "b": 8.19, "c": 8.865, "alpha": 115.59, "beta": 97.34, "gamma": 107.05}, "sites": [["Cs", "2i", -0.0029, 0.3331, 0.1751], ["As", "2i", 0.34, 0.1476, 0.7111], ["Br", "2i", 0.5041, 0.7897, 0.5861], ["F", "2i", 0.2709, 0.7411, 0.1972], ["F", "2i", 0.3023, 0.1305, 0.9034], ["F", "2i", 0.328, 0.3852, 0.8056]], "relaxed_in": "r²SCAN", "starting_structure": "a calculated one from the Open Quantum Materials Database"}, "ground_state": {"method": "r²SCAN", "program": "dft", "energy_above_hull_meV_per_atom": 0, "magnetic_order": "none"}, "notes_on_the_results": {"notes": ["HSE06 puts the conduction bottom at zone-boundary point k = (0, 0.5, −0.5), so the electrons' masses may differ from these.", "The remaining notes are on the crystal's structure and ground state.", "Started from a learned potential's guess instead, DFT relaxes the crystal into another form, with space group C2/m and 23.91 Å³ per atom, which is 5 meV per atom lower."], "on_the_method": {"known_error": "We have no test on bands as narrow as its electrons' and holes', whose masses depend strongly on the functional, and whose real carriers often hop as small polarons."}}, "run_times": {"this_property": ["r²SCAN single point with band energies, 5 runs (12 atoms, 45 k-points): from 7 s (bands at 101 k-points) to 17 s (bands at 320 k-points) on 16 vCPUs (AMD EPYC), summing to 66 s.", "r²SCAN single point with band energies (12 atoms, 45 k-points, bands at 1 k-point): 12 s on 4 vCPUs (AMD EPYC).", "BoltzTraP2, band interpolation and Boltzmann transport (12 atoms, 7 bands, 573 irreducible k-points): 8 s on 4 vCPUs (Intel Xeon).", "Together these used 19 vCPU-minutes."]}}